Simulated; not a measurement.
{"formula": "La2Rh4GeP3", "space_group": "P-4m2", "property": "magnetic moments under pressure", "method": {"name": "r²SCAN, from cells of slightly less and more volume with the shape and atoms relaxed, at 0 K", "program": "dft", "known_error": "In our tests of r²SCAN on three strongly magnetic metals, the net moment's fall with pressure was within 12% of the measured one in two of them, but three times too small in YFe₂, and in 29 crystals whose d ln m/d ln V was 1 or more, another meta-GGA found no magnetic order in half, and typically differed by a factor of two in the rest."}, "caution": "The crystal's structure or ground state is in some doubt; see the notes after the results.", "values": {"log_moment_slope_with_log_volume": 8.03, "hydrostatic_bulk_modulus_GPa": 151}, "structure": {"cell": {"a": 4.213, "c": 9.752}, "sites": [["La", "2g", 0, 0.5, 0.2547], ["Rh", "1a", 0, 0, 0], ["Rh", "1b", 0.5, 0.5, 0], ["Rh", "2g", 0, 0.5, 0.6234], ["Ge", "1c", 0.5, 0.5, 0.5], ["P", "1d", 0, 0, 0.5], ["P", "2g", 0, 0.5, 0.8685]], "relaxed_in": "r²SCAN", "starting_structure": "a calculated one from the Alexandria database"}, "ground_state": {"method": "r²SCAN", "program": "dft", "energy_above_hull_meV_per_atom": 36, "magnetic_order": "ferromagnetic", "kind_of_order_is_decided_in_this_method": false}, "notes_on_the_results": {"notes": ["With 2% less and more volume (steps of 0.02 in ln V), and the shape and atoms relaxed, in the same magnetic order, the pressure changes by +3.11 and −2.92 GPa, which is a bulk modulus of 151 GPa. Each 1% of volume changes a by 0.42% and c by 0.16%.", "The integral of the spin density's size, which is 0.08 μB per atom, changes by −19.95% when squeezed and by +12.17% when stretched, so d ln m/d ln V is 8.03. The net moment changes by −0.138 and +0.083 μB per formula unit.", "The remaining notes are on the crystal's structure and ground state.", "The magnetic order is undecided, since the lowest states are too close to rank with confidence. DFT often gives a metal weak moments that the real one lacks, so this one's may not be real.", "The ground state leaves out spin–orbit coupling, which is strong on Rh, and can change or remove the moments, and with them the order and any gap."]}, "run_times": {"this_property": ["r²SCAN relaxation in a fixed cell, 7 runs (10 atoms, 576 k-points, spin-polarised): from 35 s (2 steps) to 58 s (4 steps) on 16 vCPUs (AMD EPYC), summing to 5.4 min."]}}